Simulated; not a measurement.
{"formula": "AgCu2IrCl8", "space_group": "P-1", "property": "magnetic ground state among collinear orders", "method": {"name": "r²SCAN+U (U = 3 eV on Cu)", "program": "dft", "known_error": "It can choose the wrong order, or give one to a crystal that really has none, and on three antiferromagnets of divalent Cu in our tests, r²SCAN with a U made the strongest coupling 1.3 to 1.9 times the measured one. Its competing phases and elements may have used any of our builds. Put on one zero, their energies agreed within 0.13 meV per atom in nine of ten, but about one magnetic run in fifty ended in another state."}, "notes": ["The moments are spins alone, and a site's is that within a sphere whose radius is about 0.4 of its atom's shortest bond.", "A label such as Cl3 counts that element's sites, in the structure's order.", "The values with spin–orbit coupling rest on a further run, with no atom moved and the spins started along c. All the others leave it out."], "caution": "Some of these results are doubtful; see the notes after them.", "values": {"magnetic_order": "antiferromagnetic", "kind_of_order_is_decided_in_this_method": false, "net_moment_μB_per_formula_unit": 0.0, "site_moments_μB": {"Ag": [0.05, -0.05], "Cu": [0.15, -0.15], "Ir": [0.22, -0.22], "Cl3": [0.05, -0.05]}, "with_spin_orbit": {"sizes_of_spin_moments_μB": {"Ir": 0.14}}, "without_it_on_the_same_k_points": {"sizes_of_spin_moments_μB": {"Ir": 0.23}}, "list_of_orders": [{"order": "the ground state's order (spins opposed in all of the Cu–Cu pairs at 3.15 Å and all of the Cu–Ir pairs at 5.69 Å)", "energy_meV_per_magnetic_atom": -1.8}, {"order": "spins opposed in all of the Cu–Cu pairs at 3.15 Å and none of the Cu–Ir pairs at 5.69 Å (0.1 μB on Cu)", "energy_meV_per_magnetic_atom": -1.3}, {"order": "parallel spins (0.1 μB on Cu)", "energy_meV_per_magnetic_atom": 0}]}, "structure": {"cell": {"a": 6.054, "b": 6.465, "c": 7.798, "alpha": 67.99, "beta": 85.78, "gamma": 74.18}, "sites": [["Ag", "1a", 0, 0, 0], ["Cu", "2i", 0.4563, 0.3273, 0.1963], ["Ir", "1b", 0, 0, 0.5], ["Cl", "2i", 0.0962, 0.1976, 0.6657], ["Cl", "2i", 0.0929, 0.2632, 0.2214], ["Cl", "2i", 0.3743, 0.7661, 0.53], ["Cl", "2i", 0.3959, 0.7364, 0.0615]], "relaxed_in": "r²SCAN+U (U = 3 eV on Cu)", "starting_structure": "a calculated one from the Alexandria database"}, "ground_state": {"method": "r²SCAN+U", "program": "dft", "energy_above_hull_meV_per_atom": 49}, "notes_on_the_results": {"notes": ["By their coarse meshes of k-points, the list's energies can be several meV off.", "The magnetic order is undecided, since the lowest states are too close to rank with confidence. One of them has a net moment of 0.9 μB per formula unit, and the values are for another. Spins are opposed in all of the Cu–Cu pairs at 3.15 Å and in none of the Cu–Ir pairs at 3.81 Å. The spins form (010) layers 2.0 Å apart, three up and three down.", "This is the lowest state found from 11 collinear starts. The list's distances and energies, per Cu or Ir atom, are from rougher runs with fewer k-points, on the structure relaxed from parallel spins. With the full k-points, and relaxed only where that promised a gain, this state lies 1.7 meV per Cu or Ir atom below parallel spins. Relaxing this order promised next to no gain, so its structure is the one to which the parallel start relaxed. The list leaves out the state without moments, which lies at +5.7.", "The crystal comes out as a metal with its U, which suits insulators: a U favours moments, and an order of charges or orbitals that would open a gap can be missed."]}}